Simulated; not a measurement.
{"formula": "NiCl2", "space_group": "R-3m", "property": "the electronic and static permittivities, Born charges and optical vibrations at Γ", "method": {"name": "the dielectric response, starting from the crystal as relaxed in revPBE", "program": "our DFT code", "run_in": "revPBE", "as_run": ["Our DFT code calculated the response to a field and the vibrations at Γ by perturbation theory in revPBE, for the relaxed crystal, in its magnetic order."], "by_quantity": ["birefringence: revPBE, of the electrons alone, at long wavelengths; in size", "refractive index: revPBE, of the electrons alone, at long wavelengths"], "in_general": "Perturbation theory gives the electronic permittivity and, except in most magnets, the Born charges. Where it can't take the ground state's functional, another stands in. Harmonic vibrations give the ions' part. Against measurements, r²SCAN's electronic permittivity was typically 5% off (HSE06's 2%), at worst 31% high or 66% low, and the top frequency 3%. Across 120 crystals, r²SCAN's static permittivity was typically 4% off below 20, and 21% above. Our DFT code gives the electrons' response and force constants. A repeat uses VASP. Our own scripts take slopes where runs give only forces or Berry phases, impose symmetry and sum rules, find the modes, and apply Gonze and Lee's formulas."}, "notes": ["Our DFT code calculated the response to a field and the vibrations at Γ by perturbation theory in revPBE, for the relaxed crystal, in its magnetic order."], "caution": "Some of these results are doubtful; see the notes after them.", "structure": {"cell": {"a": 3.54, "c": 23.718}, "sites": [["Ni", "3a", 0, 0, 0], ["Cl", "6c", 0, 0, 0.2779]], "relaxed_in": "revPBE", "starting_structure": "a measured one from the Crystallography Open Database"}, "values": {"electronic_permittivity": 3.49, "static_permittivity": 5.0, "refractive_index": 1.867, "birefringence": 0.624, "lowest_optical_vibration_at_Γ_in_cm⁻¹": 151, "highest_vibration_at_Γ_without_the_longitudinal_shift_in_cm⁻¹": 249, "highest_vibration_at_Γ_with_the_longitudinal_shift_in_cm⁻¹": 254}, "notes_on_the_results": {"notes": ["Electronic permittivity ε∞, with the ions held: 4.21 in the plane of a and b and 2.04 along c, with a mean of 3.49. Well below the gap and above the vibrations, the mean gives a refractive index of 1.867, and the birefringence is 0.624, with the lower index for a field along c.", "Born charges in e, as means over directions: Ni +1.64 (principal values +0.56, +2.18 and +2.18), Cl −0.82 (principal values −1.09, −1.09 and −0.28).", "Static permittivity, with the ions free and the cell held: 6.47 in the plane of a and b and 2.13 along c, with a mean of 5.02. Of the 1.54 that the ions add to the mean, 1.51 comes from the vibration at 194 cm⁻¹ (kinetic energy 55% Ni and 45% Cl). The polar vibrations' mean frequency, weighted by what each adds and taken over inverse squares, is 194 cm⁻¹.", "Optical vibrations at Γ, without the longitudinal shift, in cm⁻¹: 151 (×2), 194* (×2), 237, 249*. Those marked * are infrared-active. The lowest one's kinetic energy is 100% Cl, and the highest one's 55% Ni and 45% Cl. With the field that a long polar wave brings, the highest frequency in any direction is 254 cm⁻¹."], "on_the_method": {"caveats": ["Its layers, chains or molecules are all but unbound in this functional, so its volume probably depends on where the relaxation stopped."]}}, "run_times": {"this_calculation": ["Our DFT code, revPBE DFPT Γ-point phonons, permittivity and Born charges with their ground state (3 atoms, 242 k-points, 1,936-point k-mesh for the field's response in a reduced basis, spin-polarised): 89 s on 16 vCPUs (AMD EPYC)."]}}